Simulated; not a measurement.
{"title": "A matched pair for the selective deposition of Ru: Ru(acac)₂(CO)₂, with Hacac as the inhibitor, on TiN(100) and on Si₃N₄", "precursor": "Ru(acac)₂(CO)₂ [bis(acetylacetonato)dicarbonylruthenium]", "inhibitor": "Hacac [acetylacetone (enol)]", "co-reactant": "H₂ [hydrogen]", "series": ["Selective deposition: each precursor, after Hacac [acetylacetone (enol)], on two surfaces. The first is bare TiN(100), and the second is amorphous Si₃N₄ with 4.3 NH₂ and 4.3 NH per nm²", "Selective deposition: Ru(acac)₂(CO)₂ [bis(acetylacetonato)dicarbonylruthenium], after each inhibitor, on two surfaces. The first is bare TiN(100), and the second is amorphous Si₃N₄ with 4.3 NH₂ and 4.3 NH per nm²"], "method": "Plane-wave PAW DFT, on periodic slabs. Learned potentials quenched any glass and proposed the poses and paths, and r²SCAN+rVV10 refined the lowest, so it gives the structures, bond lengths and charges. The other functionals' energies are single points on those structures, with hybrids only where the slab has a gap. A lower pose or path may exist, and only a few sorts of first reaction were searched. On a layer those were up to three sorts at what is left of the surface, and one attack on the inhibitor.", "known_errors": "Such calculations failed our test of whether they predict a measured selectivity. A kinetic rule, which we fixed beforehand, turned their energies into a call of growth on one surface, on the other, or with no selectivity. It was right for 22 of 50 published cases (44%), where always saying “no selectivity” is right for 25. Of the 25 selective cases it got 6 and had 3 backwards, and it called 9 of the other 25 selective. Where all the functionals agreed it was right for 19 of 38. On 24 further cases it got 11, as does that same guess. This tests the slabs, the energies and that rule together, and says nothing of any one energy's accuracy. The simpler comparisons of rates that are given here weren't tested themselves, and neither they nor the methods' agreement should be read as a forecast of whether or where a film grows. Each surface is one small, ideal patch, which is taken to stay as it is. A rate is that of the most reactive site that was found, however scarce, so a face with few such sites can seem as reactive as one with many. Steps, grain boundaries, dirt, later reactions, the precursor's decomposition in the gas and the growth of nuclei are left out, so a ratio of first steps' rates isn't a film's selectivity. This method's transition states missed our check against measurements: r²SCAN+rVV10 put 18 of 19, mostly of small molecules on silicon and metals, lower against the gas than experiments do, and was off by 0.38 eV on average (76% of their mean size, or 3.7 decades in a rate at 250 °C), and rev-vdW-DF2 by 0.30 eV (59%). A second check judged r²SCAN+rVV10's mean errors by pass marks that we fixed beforehand. Its measurements are mostly of small molecules, and its desorptions mostly of weakly bound ones, near 200 K. The 55 free-energy barriers to desorption from metals were 22% off, mostly too high, which passes, but is no better than guessing one value for all (rev-vdW-DF2 was 30% off, mostly too low, and misses). Without Au and Ag r²SCAN+rVV10's error is 32%, which would miss. The 31 on bare oxides and graphite were 18% off, which passes (rev-vdW-DF2 was 29% off, and misses). The 20 prefactors of desorption were 1.5 decades off, mostly too high, which only just passes, but is no better than guessing one value for all. The 16 free-energy barriers to a first reaction on metals were 26% off, mostly too low, which misses (rev-vdW-DF2 was 26% off, mostly too low, and misses). The 14 free-energy barriers to a layer's decomposition on metals were 51% off, mostly too high, which misses, and is no better than guessing one value for all (rev-vdW-DF2 was 50% off, and misses). The worst was four times too high, in a perfect layer that left its fragments no free site, and 3 more layers gave no value. The 10 chances that a precursor reacts at a collision were 4.2 decades off, too high in 8, which misses, and is no better than guessing one value for all (rev-vdW-DF2 was 4.0 decades off, too high in 8, and misses). About half of those references are our estimates from the dose that saturates a face, whereas the calculation is for its best site. The 12 chances that H₂ or CH₄ reacts at a collision with a metal were 1.6 decades off, too high in 12, which passes (rev-vdW-DF2 was 1.0 decades off, too high in 10, and passes). The 43 full layers' densities were 27% off, which misses. On metals the outcome was right for 42 of 43 molecules that react on heating, and 18 of 27 that leave whole, which misses. Another 5 of its slowest cases hadn't ended. No rate was checked for a precursor of Mo, Ru or Hf, on a native oxide, or for any precursor on a layer. The Si₃N₄ slab isn't in its lowest form. The values here count from the slab as it was prepared, unless they say otherwise.", "definitions": "Energies are electronic ones, in eV, with no zero-point term. A binding energy, a top and a reaction energy count from the surface and the molecule apart, and are negative where they lie lower. A reaction's top is its highest saddle, or what stands in for one, and its products may lie higher still. Its barrier is that top above the whole molecule's bound state, as it's given. No barrier was searched between that state and the gas or a path's start, so the desorption barrier is taken as the binding's size. A reaction's values are those of the site where its path was followed, and its product may lie lower at another. A table of the fastest reaction's rates takes each method's own fastest at each temperature. But on a layer each reaction's way in from the gas was followed too, and gives the top where it's the harder step. A layer's loss counts from the intact layer, with any co-reactant apart. It's that of one of the better-held molecules, so a weaker one may go sooner, and the last ones later. A method that has no value for it is given r²SCAN+rVV10's in the fates. Those and the uptakes are a freshly dosed layer's, before any co-reactant. A star marks what is bound to the surface, and ·H a molecule or ligand that has taken up a hydrogen.", "rates": {"about": "Rates are by transition-state theory, from each named method's energies on r²SCAN+rVV10's structures, with a value for each temperature. The spread is the range of the methods' logarithms. rev-vdW-DF2 and optB88-vdW are close kin, so their agreement shows little. Gases are ideal, with their translation, rigid rotation, symmetry number and spin. Calculated vibrations are r²SCAN+rVV10's harmonic ones, of the whole molecule and of the surface's light atoms that it engages. A small imaginary one counts as real, and any under 50 cm⁻¹ is raised to that. Estimated vibrations come from a rule of ours, which turns a gas's rigid motions into soft vibrations and is fitted to calculated ones, so their prefactors are only typical ones. On 919 calculated states, most of them outside that fit, it misses the free energy's thermal part by 12% on average (about 13-fold in a rate at 280 °C), and by far more with bulky ligands, so it's shifted to match a like calculated state where there is one. For a bulky precursor that is bonded or reacting on an insulator's layer, that shift instead comes from fits of ours to how tightly its structure is held, made on about 4,000 calculated states. With each face left out in turn, they miss those states' thermal part by 5% on average (about threefold in a rate at 250 °C). They're less sure in the most crowded states, and at a top that is no saddle. On a conductor's layer the same fits are used, and are less sure, since they were made on insulators. They're corrected there by half of their mean miss on the clean face, for that precursor or else for others. Every site is taken to cover 0.2 nm², to match the calculated one, to ignore its neighbours and to trap each molecule that strikes it while it's empty. Desorption follows from that by detailed balance. “At once” marks a constant over kT/h, about 10¹³ s⁻¹, where this theory fails and no spread is given. A reaction's rate is how fast an unreacted site is converted for good, if that were its only reaction. A product can fall back until its by-product leaves, or until a further step uses it up, which is assumed to take a second. Only the time that a site spends unreacted is counted, so a rate can exceed that step's. A layer's group that leaves as a molecule counts as lost only once it's in the gas. An H atom that splits off an arriving molecule on a metal is assumed not to return. The rate includes the wait for a molecule, so it can't exceed the collisions, and methods that all reach that limit may still differ on the barrier. Tunnelling, other conformers and a weakly bound molecule's free gliding are left out, so the spread isn't the whole error. These are single steps on an ideal face, and not rates of growth.", "celsius": [150, 250, 350], "pressures_Pa": {"precursor": 10, "inhibitor": 100, "co-reactant": 100}}, "surfaces": {"TiN(100)": {"is": "bare TiN(100)", "work_function_eV": {"r²SCAN+rVV10": 2.78}}, "Si₃N₄": {"is": "amorphous Si₃N₄ with 4.3 NH₂ and 4.3 NH per nm²", "note": "This is one patch of 1.2 nm² of one glass, whose sites differ from each other and from other patches'. Its top has tetrahedra that share an edge, which may be unusually reactive.", "slab's_band_edges_from_the_vacuum_eV": {"r²SCAN+rVV10": {"highest_filled": -4.53, "lowest_empty": -0.76}, "HSE06-D3(BJ)": {"highest_filled": -5.15, "lowest_empty": -0.75}}}}, "precursor_on_the_clean_surfaces": {"Si₃N₄": {"cell": "2.33 nm², 210 atoms before the gas, 1×1 k-points and 540 eV", "doubts": ["Some of these results are doubtful; see the notes after them."], "whole_molecule": {"held_by": "3 hydrogen bonds between its O and the face's H", "shortest_distances_Å": {"its O to the face's H": 2.22}, "bader_charge_of_the_bound_molecule_e": -0.04, "binding_energy_eV": {"r²SCAN+rVV10": -1.04, "rev-vdW-DF2": -0.86, "optB88-vdW": -1.21, "HSE06-D3(BJ)": -1.15, "ωB97M-V": -1.18, "spread": "0.35 eV (34%)"}, "vibrations": "calculated", "desorption": {"log10_prefactor_per_second_at_250_C": 19.6, "log10_rate_constant_per_second": {"r²SCAN+rVV10": [8.4, 10.6, 12.0], "rev-vdW-DF2": [10.5, 12.3, "at once"], "optB88-vdW": [6.4, 8.9, 10.6], "HSE06-D3(BJ)": [7.1, 9.5, 11.1], "ωB97M-V": [6.7, 9.2, 10.8], "spread": [4.1, 3.4, null]}}}, "fastest_reaction_by_r²SCAN+rVV10_at_250_C": {"equation": "N–H* + Ru(acac)₂(CO)₂ → N–Ru(acac)(CO)₂* + Hacac", "doubts": ["Some of these results are doubtful; see the notes after them."], "sort": "exchange of its acac with the face's N–H", "lengths_at_its_top_Å": {"N–H, parting": 1.01, "H–O, forming": 2.15, "Ru–N, forming": 2.83}, "reaction_energy_with_the_by_product_in_the_gas_eV": {"r²SCAN+rVV10": 1.17, "rev-vdW-DF2": 1.06, "optB88-vdW": 0.96, "HSE06-D3(BJ)": 0.88, "ωB97M-V": 1.21, "spread": "0.33 eV (28%)"}, "desorption_barrier_of_the_by_product_eV": {"r²SCAN+rVV10": 1.16, "rev-vdW-DF2": 0.92, "optB88-vdW": 1.17, "HSE06-D3(BJ)": 1.04, "ωB97M-V": 1.27, "spread": "0.35 eV (30%)"}, "vibrations": "calculated", "log10_prefactor_per_second_at_250_C": 12.5, "notes_on_the_results": {"doubts": ["Its saddle is very loose, or another motion's."]}}, "other_reactions": [{"equation": "Ru(acac)₂(CO)₂ → RuC₁₂H₁₄O₆*, with new covalent bonds", "r²SCAN+rVV10": {"reaction_energy_eV": -0.84}}, {"equation": "Ru(acac)₂(CO)₂ → Ru(acac)₂(CO)* + CO", "doubts": ["Some of these results are doubtful; see the notes after them."], "r²SCAN+rVV10": {"reaction_energy_with_the_by_product_in_the_gas_eV": 0.08}, "notes_on_the_results": {"doubts": ["Its saddle is very loose, or another motion's."]}}], "notes_on_the_results": {"doubts": ["D3's coefficients for Ru switch near these structures, by a step of about 0.10 eV for each such atom, so HSE06-D3(BJ)'s values are less sure."]}}}, "inhibitor_on_the_clean_surfaces": {"TiN(100)": {"cell": "1.16 nm², 104 atoms before the gas, 3×3 k-points and 540 eV", "whole_molecule": {"held_by": "2 bonds between its O and the face's Ti and 1 bond between its C and the face's Ti", "shortest_distances_Å": {"its O to the face's Ti": 1.99, "its C to the face's Ti": 2.27}, "its_most_stretched_bond": "C–O, by 14%", "bader_charge_of_the_bound_molecule_e": -1.17, "binding_energy_eV": {"r²SCAN+rVV10": -2.19, "rev-vdW-DF2": -1.7, "optB88-vdW": -1.95, "spread": "0.49 eV (22%)"}, "vibrations": "calculated", "desorption": {"log10_prefactor_per_second_at_250_C": 19.9, "log10_rate_constant_per_second": {"r²SCAN+rVV10": [-0.6, 2.7], "rev-vdW-DF2": [0.3, 4.1, 6.6], "optB88-vdW": [-2.6, 1.8, 4.7]}}}, "fastest_reaction_by_r²SCAN+rVV10_at_250_C": {"equation": "Hacac → acac* + H*, by O–H scission, with the H going to the face's N", "doubts": ["Some of these results are doubtful; see the notes after them."], "sort": "scission of its O–H bond at the face's N", "lengths_at_its_top_Å": {"O–H, parting": 1.14, "H–N, forming": 1.37}, "bader_charge_of_the_gas's_atoms_at_its_end_e": -0.5, "vibrations": "calculated", "log10_prefactor_per_second_at_250_C": 14.4, "notes_on_the_results": {"doubts": ["By r²SCAN+rVV10 at 250 °C its H could return within a second, so its rate holds only if that H is carried off."]}}, "other_reactions": [{"equation": "Hacac → C₅H₇O₂* + H*, by C–H scission, with the H going to the face's N", "notes_on_the_results": {"doubts": ["At 250 °C its product mostly falls back."]}}]}, "Si₃N₄": {"cell": "1.16 nm², 105 atoms before the gas, 1×1 k-points and 540 eV", "whole_molecule": {"held_by": "2 hydrogen bonds between its O and the face's H", "shortest_distances_Å": {"its O to the face's H": 2.11}, "bader_charge_of_the_bound_molecule_e": 0.0, "binding_energy_eV": {"r²SCAN+rVV10": -0.72, "rev-vdW-DF2": -0.67, "optB88-vdW": -0.85, "HSE06-D3(BJ)": -0.76, "ωB97M-V": -0.76, "spread": "0.18 eV (25%)"}, "vibrations": "calculated", "desorption": {"log10_prefactor_per_second_at_250_C": 17.4, "log10_rate_constant_per_second": {"r²SCAN+rVV10": [10.2, 11.6, 12.5], "rev-vdW-DF2": [10.8, 12.0, 12.9], "optB88-vdW": [8.6, 10.3, 11.4], "HSE06-D3(BJ)": [9.7, 11.2, 12.2], "ωB97M-V": [9.6, 11.1, 12.1], "spread": [2.2, 1.7, 1.5]}}}, "fastest_reaction_by_r²SCAN+rVV10_at_250_C": {"equation": "NH₂* + Hacac → acac* + NH₃ (one of its paths)", "doubts": ["Its top is the highest structure on the lowest way through all that DFT's search calculated, and may be no true saddle.", "Some of these results are doubtful; see the notes after them."], "sort": "condensation of its O–H with the face's N–H group", "lengths_at_its_top_Å": {"O–H, parting": 1.83, "H–N, forming": 1.02, "Si–O, forming": 1.73}, "reaction_energy_with_the_by_product_in_the_gas_eV": {"r²SCAN+rVV10": -0.43, "rev-vdW-DF2": -0.37, "optB88-vdW": -0.56, "HSE06-D3(BJ)": -0.5, "ωB97M-V": -0.58, "spread": "0.21 eV (49%)"}, "vibrations": "calculated", "log10_prefactor_per_second_at_250_C": 11.9, "notes_on_the_results": {"doubts": ["An approximate top stands in for its transition state, so its rate is rough."]}}, "other_reactions": [{"equation": "Hacac → acac* + H*, by O–H scission, opening one of the face's Si–N bonds", "notes_on_the_results": {"doubts": ["At 250 °C its product mostly falls back."]}}, {"equation": "NH₂* + Hacac → acac* + NH₃ (one of its paths)", "r²SCAN+rVV10": {"reaction_energy_with_the_by_product_in_the_gas_eV": -0.04, "the_same_with_the_product_settled_to_a_lower_form_which_the_rates_do_not_use_eV": -0.2}}]}}, "inhibitor_layers": {"TiN(100)": {"form": "a layer of C₅H₇O₂ from Hacac, held by O–Ti bonds (Hacac → C₅H₇O₂* + ½ H₂)", "doubts": ["Some of these results are doubtful; see the notes after them."], "molecules_in_the_cell": 6, "molecules_per_nm2": 3.4, "height_Å": 5.0, "bonds_to_the_face": {"O–Ti": {"for_each_molecule": 2.0, "mean_Å": 1.98}}, "share_of_the_face_hidden_from_above": 0.95, "widest_opening_from_above_Å": 0.7, "widest_opening_with_one_missing_Å": 2.2, "energy_of_adding_the_first_eV": {"r²SCAN+rVV10": -2.22, "rev-vdW-DF2": -1.87, "optB88-vdW": -2.12, "spread": "0.35 eV (16%)"}, "loss_by_H₂": {"equation": "C₅H₇O₂* + H₂ → Hacac + H*", "note": "In r²SCAN+rVV10 its top is crossed far faster than this, and the rate is set by the escape of what leaves.", "reaction_energy_with_the_by_product_adsorbed_eV": {"r²SCAN+rVV10": 0.97, "rev-vdW-DF2": 1.17, "optB88-vdW": 1.17, "spread": "0.20 eV (21%)"}, "reaction_energy_with_the_by_product_in_the_gas_eV": {"r²SCAN+rVV10": 2.23, "rev-vdW-DF2": 1.91}, "vibrations": "calculated", "log10_rate_per_molecule_per_second": {"r²SCAN+rVV10": [-16.7, -11.6, -8.1], "rev-vdW-DF2": [-12.9, -9.2, -7.2], "optB88-vdW": [-16.9, -11.8, -8.3], "spread": [4.0, 2.6, 1.1]}}, "notes_on_the_results": {"doubts": ["The program warned of the cell with 3 molecules (density in vacuum).", "The program warned of the cell with 4 molecules (density in vacuum).", "The program warned of the cell with 5 molecules (density in vacuum).", "The program warned of the cell with 7 molecules (density in vacuum).", "The program warned of the layer with a hole (density in vacuum)."]}}, "Si₃N₄": {"form": "a layer of C₅H₇O₂ from Hacac, held by O–Si bonds, in place of some of the face's NH₂ (Hacac + NH₂* → C₅H₇O₂* + NH₃)", "molecules_in_the_cell": 4, "molecules_per_nm2": 3.4, "height_Å": 4.0, "bonds_to_the_face": {"O–Si": {"for_each_molecule": 1.0, "mean_Å": 1.68}}, "hydrogen_bonds": {"the face's N–H to its O": {"for_each_molecule": 1.0, "mean_Å": 2.02}}, "share_of_the_face_hidden_from_above": 0.93, "widest_opening_from_above_Å": 1.2, "widest_opening_with_one_missing_Å": 3.9, "face's_protons_left_in_the_cell": {"N–H": 7}, "energy_of_adding_the_first_eV": {"r²SCAN+rVV10": -0.43, "rev-vdW-DF2": -0.37, "optB88-vdW": -0.56, "HSE06-D3(BJ)": -0.5, "ωB97M-V": -0.58, "spread": "0.21 eV (49%)"}, "notes_on_the_results": {"doubts": ["By r²SCAN+rVV10 this form wouldn't be taken up in 100 s at 100 Pa and then stay for a second, between 100 and 300 °C, so the layer may not form."]}}}, "precursor_on_a_full_layer": {"TiN(100)": {"cell": "1.78 nm², with 244 atoms in the slab and its layer, 2×2 k-points and a cutoff of 540 eV", "not_searched": ["The clean face's reaction Ru(acac)₂(CO)₂ → Ru(acac)(CO)₂* + acac* wasn't searched here."], "whole_molecule": {"held_by": "no bond or hydrogen bond, going by distances", "shortest_distances_Å": {"its O to an inhibitor's H": 2.47}, "height_of_its_Ru_above_the_undisturbed_layer's_highest_heavy_atom_Å": 4.1, "bader_charge_of_the_bound_molecule_e": -0.02, "binding_energy_eV": {"r²SCAN+rVV10": -0.72, "rev-vdW-DF2": -0.6, "optB88-vdW": -0.9, "spread": "0.30 eV (42%)"}, "vibrations": "estimated", "desorption": {"log10_prefactor_per_second_at_250_C": 18.7, "log10_rate_constant_per_second": {"r²SCAN+rVV10": [11.4, 12.8, "at once"], "rev-vdW-DF2": [12.9, "at once", "at once"], "optB88-vdW": [9.3, 11.1, 12.3], "spread": [3.6, null, null]}}}}, "Si₃N₄": "It isn't given here, since this layer isn't shown to stay at any of these temperatures, by any of the methods."}, "precursor_on_a_layer_with_one_molecule_missing": {"TiN(100)": {"cell": "1.78 nm², with 230 atoms in the slab and its layer, 2×2 k-points and a cutoff of 540 eV", "not_searched": ["The clean face's reaction Ru(acac)₂(CO)₂ → Ru(acac)(CO)₂* + acac* wasn't searched here."], "whole_molecule": {"held_by": "no bond or hydrogen bond, going by distances", "shortest_distances_Å": {"its C to an inhibitor's H": 2.41}, "height_of_its_Ru_above_the_undisturbed_layer's_highest_heavy_atom_Å": 2.1, "bader_charge_of_the_bound_molecule_e": -0.05, "binding_energy_eV": {"r²SCAN+rVV10": -0.73, "rev-vdW-DF2": -0.52, "optB88-vdW": -0.92, "spread": "0.40 eV (55%)"}, "vibrations": "estimated", "desorption": {"log10_rate_constant_per_second": {"r²SCAN+rVV10": [11.3, 12.8, "at once"], "rev-vdW-DF2": ["at once", "at once", "at once"], "optB88-vdW": [9.0, 10.9, 12.1]}}}, "other_reactions": [{"equation": "Ru(acac)₂(CO)₂ → C₁₂H₁₃O₆Ru* + H*, by C–H scission, with the H going to the face's N", "r²SCAN+rVV10": {"reaction_energy_eV": 0.97}, "notes_on_the_results": {"doubts": ["At 250 °C its product mostly falls back."]}}]}, "Si₃N₄": "It isn't given here, since this layer isn't shown to stay at any of these temperatures, by any of the methods."}, "comparison": {"about": "These are calculated steps on ideal slabs, and no forecast of whether or where a film grows, even where the methods agree. A rule that we built on such steps called 22 of 50 published cases of selective deposition rightly (44%), where always saying “no selectivity” gets 25. What follows comes from the same states as the rates above. The precursor's uptake is how often an empty site gains it for at least a second. Where the bound molecule stays that long, every collision is assumed to count, less any that a calculated saddle before that state turns back. Otherwise it's the collisions times the chance of its likeliest reaction that leaves its central atom there. It has a range where a product can fall back or carry that atom off, or where the whole molecule, if it ignored its neighbours, would fill most sites but leaves within a second, as the further step that uses that state up takes a second or no time. Where r²SCAN+rVV10 has a by-product leave within that second, its calculated exit is the further step, and gives no range. By our own criterion the inhibitor stays where a lone molecule takes the layer's form within 100 s at 100 Pa, and then can't return to the gas within a second. A form that loses an H to a metal, or an acidic one to a bare metallic nitride's N or a metal's adsorbed O (whose hop to the metal is assumed), stays instead unless it's over 0.2 eV uphill in free energy, with that H adsorbed or gone as H₂ at 0.1 Pa, and always where we lack the H's energy. The layer is then taken to be complete, unless heat removes one of its molecules, or takes one over the top of a scission on a metal (other than a β hydrogen's), within a second, which may only thin it, and the precursor then has no rate. Nor has it where a form that wouldn't last crosses such a top, or loses one of two fragments other than H, sooner than it returns to the gas. Otherwise, where no form stays the surface is taken to be clean, though a few molecules may still break there, and where only another form does, whose layer wasn't calculated, the precursor has no rate. A layer is full by our own cut-off on what a further molecule gains, and a missing molecule's site is as it was before the inhibitor came. Further bonds, cross-links and reactions of a molecule's leftover ligands are left out, and only a few sorts of loss were searched. A form that has given off a by-product is assumed not to return, though on a hydroxylated oxide it might, by taking a neighbouring OH's proton.", "the_inhibitor's_fate": {"TiN(100)": {"note": "These leave out its decomposition, which has no calculated rate.", "r²SCAN+rVV10": ["stays unless it decomposes", "stays unless it decomposes", "stays unless it decomposes"], "rev-vdW-DF2": ["stays unless it decomposes", "stays unless it decomposes", "stays unless it decomposes"], "optB88-vdW": ["stays unless it decomposes", "stays unless it decomposes", "stays unless it decomposes"]}, "Si₃N₄": {"r²SCAN+rVV10": ["reacts too slowly to stay", "reacts too slowly to stay", "reacts too slowly to stay"], "rev-vdW-DF2": ["reacts too slowly to stay", "reacts too slowly to stay", "reacts too slowly to stay"], "optB88-vdW": ["reacts too slowly to stay", "reacts too slowly to stay", "reacts too slowly to stay"], "HSE06-D3(BJ)": ["reacts too slowly to stay", "reacts too slowly to stay", "reacts too slowly to stay"], "ωB97M-V": ["reacts too slowly to stay", "reacts too slowly to stay", "reacts too slowly to stay"]}}, "log10_of_the_precursor's_uptake_on_TiN(100)_over_that_on_Si₃N₄": {"without the inhibitor": {"r²SCAN+rVV10": [14.4, 12.2, 10.9], "rev-vdW-DF2": [13.9, 12.5, 11.6], "optB88-vdW": [11.7, 10.1, 9.0], "spread": [2.7, 2.4, 2.6]}}, "at_250_C": {"the inhibitor": "By r²SCAN+rVV10, on TiN(100) the inhibitor stays unless it decomposes, and on Si₃N₄ it reacts too slowly to stay. On TiN(100) the layer's form lasts only if the H that it loses is carried off. On TiN(100) no rate is given for the layer's loss by heat. On Si₃N₄ the inhibitor would react in about 10^4.3 s, so a longer dose or a slightly lower barrier would leave some of it. On Si₃N₄ the inhibitor's own barrier is rough, as its top is no saddle.", "without the inhibitor": "By r²SCAN+rVV10, on TiN(100) the precursor binds by 3.7 eV and stays, and is assumed to be taken up at every collision, which is an upper limit, as any barrier on its way in is left out. On TiN(100) its bound state already has a bond far longer than in the gas, and so is partly reacted. On Si₃N₄ the precursor is taken up by reacting (N–H* + Ru(acac)₂(CO)₂ → N–Ru(acac)(CO)₂* + Hacac), at about 10^-8 s⁻¹. On Si₃N₄ that reaction may have an easier way than the one that is given, so the rate may be too low. Its calculated uptake is at least tenfold faster on TiN(100) by all 3 methods."}}, "run_times": {"about": "Measured hours of all the calculations that this pair draws on, most of which other records share. A card is a GPU.", "programs": ["dft", "dft", "PET-MAD-S 1.6.0", "dft-python", "simple-dftd3 1.7"], "r²SCAN+rVV10": {"core_hours": 4644.73}, "rev-vdW-DF2": {"core_hours": 248.68}, "optB88-vdW": {"core_hours": 276.89}, "HSE06-D3(BJ)": {"core_hours": 108.57, "card_hours": 0.1}, "ωB97M-V": {"core_hours": 379.45, "card_hours": 0.19}, "searches, and other runs": {"core_hours": 1192.41, "card_hours": 0.35}}}